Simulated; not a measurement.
{"material": "amorphous InGaZnO₄", "defect": "H in place of O", "method": "These results are calculated by density functional theory, in the hybrid HSE06 unless a key names another functional. The film is modelled by 6 periodic cells, with no surface, which were chosen from 8 for a low energy and a wide gap. First the learned potential PET-MAD-S 1.6 quenched them from the melt at about 60 K/ps, with springs to keep hot anions from pairing. r²SCAN then aged each by keeping whichever of over 100 local disturbances lowered it, and r²SCAN+rVV10 relaxed it to zero stress. Plain r²SCAN then relaxed its atoms once more. Each site is a random O atom of a cell. The film only relaxes about the defect, and isn't melted or annealed with it, so an impurity that was there during growth may be bonded otherwise. Our plane-wave PAW DFT code relaxed each charge at fixed volume and spin, first in r²SCAN (500 eV) from distorted starts and from the neighbouring charges' structures, and then in HSE06 (450 eV) from the best of those, at the k-point (¼, ¼, ¼), with Γ too for the band edges. Spin–orbit coupling and zero-point motion are left out. Charged cells have Kumagai and Oba's correction, and vertical levels that of Gake et al., both in our own code, with the film's dielectric constants from perturbation theory in r²SCAN, at Γ in one to three of its cells.", "known_error": "In our tests, mostly on vacancies, H and main-group guests in oxides and nitrides, a site's thermodynamic level in HSE06 moved by 0.05 eV in VASP at the same structures (root mean square), by 0.2 in a cell four times as large, and by 0.2 with 60% more starts, which moved a mean of six sites by 0.1. Most hardly moved, and a few by 1 eV or more. Those starts moved HSE06's vertical levels by 0.4 eV, and formation energies in both HSE06 and r²SCAN by 0.2, apart from two sites in Si₃N₄. Where we compared them, HSE06's gaps of such cells lay from about 1.5 eV under measured ones (SiO₂ and AlN) to about 1 over (Nb₂O₅), so whether a level near an edge is in a real film's gap isn't settled.", "check_against_measurements": "In HSE06, eleven vertical levels in amorphous oxides were 0.9 eV from measured absorption, photoemission and detrapping energies (root mean square), which misses our bar of 0.6, though an absorption also has the attraction that these leave out. The error in a change was 1.2 eV, against 2.1 for predicting none. HSE06's thermodynamic levels in two silicate glasses failed against redox potentials in melts: under 80% of pairs were in order, and changes were worse than predicting none. A melt compensates each charge and these cells don't, and the errors follow the defect's charge, by about 1 eV for each unit.", "definitions": "A level is the Fermi level at which two relaxed charges are equal in energy, whatever barrier lies between them. A vertical level keeps the atoms of its first charge, and has no attraction between electron and hole. Each method's edges are its own highest filled and lowest empty levels of the same cell with nothing added. They can be tail states, and they and the film's own traps can lie on the miscoordinated atoms that a fast quench leaves. U is the level at which a charge gains an electron less that at which it loses one. It is given only at sites where every carrier is on or beside the defect, so its mean needn't be the difference of the mean levels. A carrier counts as spread if under about half of it lies in a sphere of 15 atoms' volume. So small a cell can't hold a shallow, hydrogen-like state. A state with no unpaired electron is spin-restricted. Each method has its own state of each charge, which is the lowest that it found, except that one with a spread carrier has to be 0.7 eV lower to count, and one with a carrier trapped elsewhere 0.5 eV. Charges that weren't tried can be lower, as the film itself can trap further carriers. A bond is any contact within 0.45 Å of the covalent radii's sum that no third atom bridges at over 80°. Formation energies have the Fermi level at the method's own valence edge, and exchange atoms with H₂ molecules and O₂ molecules. They leave out what the glass itself gained, where undoing the defect shows a gain.", "charges_tried": ["+1", "0", "−1"], "sites": 6, "levels": [{"charges": "+1/0", "above_valence_edge_in_hse06_ev": null, "below_conduction_edge_in_hse06_ev": null, "above_valence_edge_by_site_in_hse06_ev": [null, null, null, null, null, null], "notes_on_hse06": ["At all 6 sites there is no value, as a carrier is spread over the cell at charge 0."]}, {"charges": "0/−1", "above_valence_edge_in_hse06_ev": null, "below_conduction_edge_in_hse06_ev": null, "above_valence_edge_by_site_in_hse06_ev": [null, null, null, null, null, null], "notes_on_hse06": ["At 5 of the 6 sites there is no value, as a carrier is spread over the cell at charge 0 and −1.", "At 1 of the 6 sites there is no value, as a carrier is spread over the cell at charge 0."]}, {"charges": "+1/−1", "above_valence_edge_in_hse06_ev": {"mean": 3.53, "sites": 1}, "below_conduction_edge_in_hse06_ev": {"mean": -0.76, "sites": 1}, "above_valence_edge_by_site_in_hse06_ev": [null, null, null, null, null, 3.53], "above_valence_edge_in_r2scan_ev": {"mean": 2.5, "sites": 1}, "notes_on_hse06": ["At 5 of the 6 sites there is no value, as a carrier is spread over the cell at charge −1.", "At 1 of the 6 sites it lies above the conduction edge, so charge −1 is at best metastable."]}], "vertical_levels": [{"from_charge": "−1", "to_charge": "0", "above_valence_edge_in_hse06_ev": {"mean": 1.46, "sites": 1}, "below_conduction_edge_in_hse06_ev": {"mean": 1.31, "sites": 1}, "above_valence_edge_by_site_in_hse06_ev": [null, null, null, null, null, 1.46], "notes_on_hse06": ["At 5 of the 6 sites there is no value, as a carrier lay away from the defect, the orbital nearest the gap wasn't the defect's, the changed state wasn't found on it, or a calculation failed. The mean leaves such sites out."]}], "states_in_hse06": [{"charge": "+1", "sites_where_it_is_the_lowest_of_the_charges_tried_somewhere_in_the_gap": 6, "sites_by_unpaired_electrons": {"0": 6}, "bonds_of_the_added_H": {"Ga": {"mean_number": 0.5, "mean_length_angstrom": 1.62}, "In": {"mean_number": 0.5, "mean_length_angstrom": 1.98}, "Zn": {"mean_number": 0.5, "mean_length_angstrom": 1.84}}, "formation_energy_in_hse06_ev": {"mean": 0.68, "standard_deviation": 0.33, "sites": 6}, "formation_energy_in_r2scan_ev": {"mean": 1.79, "standard_deviation": 0.33, "sites": 6}}, {"charge": "0", "sites_by_where_its_carriers_lie": {"some spread over the cell": 6}, "sites_where_it_is_the_lowest_of_the_charges_tried_somewhere_in_the_gap": 0}, {"charge": "−1", "sites_by_where_its_carriers_lie": {"some spread over the cell": 5, "on or beside the defect": 1}, "sites_where_it_is_the_lowest_of_the_charges_tried_somewhere_in_the_gap": 0, "sites_by_unpaired_electrons": {"0": 1}, "bonds_of_the_added_H": {"Ga": {"mean_number": 1.0, "mean_length_angstrom": 1.64}}, "formation_energy_in_hse06_ev": {"mean": 7.51, "sites": 1}, "formation_energy_in_r2scan_ev": {"mean": 6.61, "sites": 1}}], "film": {"cells": 6, "atoms_in_a_cell": {"Ga": 15, "In": 15, "O": 60, "Zn": 15}, "atoms_of_all_its_cells_by_number_of_bonds_in_r2scan": {"Ga": {"4": 48, "5": 37, "6": 5}, "In": {"5": 43, "6": 47}, "O": {"2": 1, "3": 147, "4": 210, "5": 2}, "Zn": {"3": 1, "4": 60, "5": 28, "6": 1}}, "density_in_r2scan_rvv10_g_per_cm3": 6.09, "static_dielectric_constant_in_r2scan": 12.78, "electronic_dielectric_constant_in_r2scan": 4.14, "gap_in_hse06_ev": 2.69, "gap_in_r2scan_ev": 1.5, "cells_found_to_trap_one_hole_stably_with_nothing_added_in_hse06": "6 of 6", "level_of_that_hole_above_valence_edge_in_hse06_ev": {"mean": 0.62, "standard_deviation": 0.11, "sites": 6}, "cells_found_to_trap_one_electron_stably_with_nothing_added_in_hse06": "0 of 6"}, "run_times": ["a batch of r²SCAN relaxations in our DFT code, 66 runs (105 atoms): 16 to 961 s each on 16 vCPUs (AMD EPYC).", "a batch of r²SCAN single points in our DFT code, 6 runs (105 atoms): 10 to 14 s each on 16 vCPUs (AMD EPYC).", "a batch of HSE06 relaxations in our DFT code, 33 runs (2 to 105 atoms): 13 to 1,033 s each on 16 vCPUs (AMD EPYC).", "a batch of HSE06 single points in our DFT code, 7 runs (105 atoms): 35 to 226 s each on 16 vCPUs (AMD EPYC)."]}